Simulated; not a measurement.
{"formula": "CdSe", "space_group": "I4/m", "property": "band gap", "method": {"name": "HSE06, without phonons or spin–orbit coupling, but for the values that name the coupling", "program": "dft", "known_error": "In our tests on 150 semiconductors to which it gave 1 to 4 eV, HSE06 missed the measured gap by 0.3 eV on average, and was up to about 1 eV too narrow in ionic ones."}, "notes": ["In our tests on 16 gaps under 4 eV, HSE06 with the coupling was 0.2 eV narrower than measured on average, and it can be 1 eV narrower in an ionic crystal."], "caution": "The crystal's structure or ground state is in some doubt; see the notes after the results.", "structure": {"cell": {"a": 11.184, "c": 4.316}, "sites": [["Cd", "8h", 0.1218, 0.3002, 0], ["Se", "8h", 0.1083, 0.7238, 0]], "relaxed_in": "r²SCAN+rVV10", "starting_structure": "a calculated one from the Alexandria database"}, "values": {"band_gap_eV": 1.69, "gap_type": "direct", "valence_top_at": "Γ", "conduction_bottom_at": "Γ", "least_direct_gap_eV": 1.69, "band_gap_with_spin_orbit_eV": 1.64}, "measured": ["Measured on CdSe (phase not stated): band gap 1.74 eV (bulk material).", "Measured on CdSe (P63mc): band gap 1.7 eV (bulk).", "Measured on CdSe (wurtzite, P63mc): band gap 1.73 eV.", "Measured on CdSe (phase not stated): band gap 1.7 eV (bulk macrocrystals).", "Measured on CdSe (P63mc): band gap 1.8 eV (295 K)."], "ground_state": {"method": "r²SCAN+rVV10", "program": "dft", "energy_above_hull_meV_per_atom": 133, "band_gap_eV": 1.19, "magnetic_order": "none"}, "notes_on_the_results": {"notes": ["The gap with spin–orbit coupling is HSE06's, less the 0.05 eV that the coupling takes from the gap in r²SCAN on this structure.", "The remaining notes are on the crystal's structure and ground state.", "The crystal lies 133 meV per atom above another structure of this formula, a measured one (COD 9016056) in space group P6_3mc."]}, "run_times": {"this_property": ["HSE06 single point with band energies (8 atoms, 81 k-points, bands at 2 k-points): 23 s on 16 vCPUs (AMD EPYC).", "r²SCAN single point, 2 runs (8 atoms): 6 s (48 k-points) and 29 s (160 k-points) on 4 vCPUs (Intel Xeon).", "r²SCAN single point with band energies, 2 runs (8 atoms, 48 k-points): 17 s (bands at 3 k-points) and 23 s (bands at 34 k-points) on 4 vCPUs (Intel Xeon).", "r²SCAN+SOC single point with band energies (8 atoms, 48 k-points, with a search for the band edges over many further k-points): 10 s on 16 vCPUs (Intel Xeon).", "Together these used 14 vCPU-minutes.", "Of these, the runs added for a study of the band edges with spin–orbit coupling (methods run: r²SCAN, r²SCAN+SOC) used 7.7 vCPU-minutes.", "A calculation may also rest on runs that weren't added for it."]}}